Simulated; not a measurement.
{"series": "Ions by the loss of OEt from Si(OEt)X3, in the gas", "what_changes": "the ligand X", "about": "These values are gathered from the members' own records, and the series may have further members that aren't given here. A pair of members is compared in the methods that have both. The methods disagree on it if two put it in opposite orders, each by more than any stated margin, and it's otherwise too close to tell if one is within that margin. Signs are counted likewise. A percentage is null where the mean size is within the margin. Agreement between methods doesn't show that they're right.", "quantities": [{"quantity": "the threshold at 0 K of dissociative attachment, with the electron on what is lost, in eV", "methods_and_checks": ["A threshold is the least energy that an electron has to bring for the parts at rest, with no barrier or resonance calculated, and a negative one means that the step gives out energy. Single points in PySCF, in a triple-zeta basis with diffuse functions (quadruple zeta for CCSD(T)), on ωB97X-D3(BJ) structures, with a shared spin–orbit shift and, unless the value is vertical, zero-point energy. A member may never have been made. Each ion has the lowest form that any start reached. Other isomers weren't searched for, and may lie lower. Thresholds of attachment aren't checked against measurements."], "members": [{"member": "e⁻ + SiH3(OEt) → SiH3 + OEt⁻ (X = H)", "ωB97M-V": 3.13, "PBE0-D3(BJ)": 2.93, "r²SCAN-D4": 2.83, "B2GP-PLYP-D3(BJ)": 3.09, "CCSD(T)": 3.08}, {"member": "e⁻ + SiMe3(OEt) → SiMe3 + OEt⁻ (X = Me)", "ωB97M-V": 3.51, "PBE0-D3(BJ)": 3.26, "r²SCAN-D4": 3.19, "B2GP-PLYP-D3(BJ)": 3.42, "CCSD(T)": 3.46}, {"member": "e⁻ + SiF3(OEt) → SiF3 + OEt⁻ (X = F)", "ωB97M-V": 3.84, "PBE0-D3(BJ)": 3.62, "r²SCAN-D4": 3.54, "B2GP-PLYP-D3(BJ)": 3.78, "CCSD(T)": 3.84}, {"member": "e⁻ + Si(NMe2)3(OEt) → Si(NMe2)3 + OEt⁻ (X = NMe2, dimethylamido)", "ωB97M-V": 3.68, "PBE0-D3(BJ)": 3.39, "r²SCAN-D4": 3.28, "B2GP-PLYP-D3(BJ)": 3.57}, {"member": "e⁻ + Si(OH)3(OEt) → Si(OH)3 + OEt⁻ (X = OH, hydroxo)", "ωB97M-V": 3.76, "PBE0-D3(BJ)": 3.52, "r²SCAN-D4": 3.43, "B2GP-PLYP-D3(BJ)": 3.68, "CCSD(T)": 3.75}, {"member": "e⁻ + Si(OMe)3(OEt) → Si(OMe)3 + OEt⁻ (X = OMe, methoxo)", "ωB97M-V": 3.8, "PBE0-D3(BJ)": 3.54, "r²SCAN-D4": 3.44, "B2GP-PLYP-D3(BJ)": 3.7}], "agreement": {"margin": 0.05, "all methods": {"on_each_member's_sign": {"agree": 6, "disagree": 0}, "on_each_pair's_order": {"agree": 13, "disagree": 0, "too_close_to_tell": 2}}, "PBE0-D3(BJ) against ωB97M-V": {"on_each_member's_sign": {"agree": 6, "disagree": 0}, "on_each_pair's_order": {"agree": 13, "disagree": 0, "too_close_to_tell": 2}, "mean_difference": -0.243, "mean_absolute_difference_as_percent_of_the_mean_size": 6.7, "mean_absolute_difference_in_changes_between_members_as_percent_of_their_mean_size": 12.9}, "r²SCAN-D4 against ωB97M-V": {"on_each_member's_sign": {"agree": 6, "disagree": 0}, "on_each_pair's_order": {"agree": 13, "disagree": 0, "too_close_to_tell": 2}, "mean_difference": -0.335, "mean_absolute_difference_as_percent_of_the_mean_size": 9.3, "mean_absolute_difference_in_changes_between_members_as_percent_of_their_mean_size": 15.3}, "B2GP-PLYP-D3(BJ) against ωB97M-V": {"on_each_member's_sign": {"agree": 6, "disagree": 0}, "on_each_pair's_order": {"agree": 13, "disagree": 0, "too_close_to_tell": 2}, "mean_difference": -0.08, "mean_absolute_difference_as_percent_of_the_mean_size": 2.2, "mean_absolute_difference_in_changes_between_members_as_percent_of_their_mean_size": 10.7}, "CCSD(T) against ωB97M-V": {"on_each_member's_sign": {"agree": 4, "disagree": 0}, "on_each_pair's_order": {"agree": 6, "disagree": 0}, "mean_difference": -0.0275, "mean_absolute_difference_as_percent_of_the_mean_size": 0.8, "mean_absolute_difference_in_changes_between_members_as_percent_of_their_mean_size": 8.0}}}, {"quantity": "the threshold at 0 K of dissociative ionisation, in eV", "methods_and_checks": ["A threshold is the least energy that an electron has to bring for the parts at rest, with no barrier or resonance calculated, and a negative one means that the step gives out energy. Single points in PySCF, in a triple-zeta basis with diffuse functions (quadruple zeta for CCSD(T)), on ωB97X-D3(BJ) structures, with a shared spin–orbit shift and, unless the value is vertical, zero-point energy. A member may never have been made. Each ion has the lowest form that any start reached. Other isomers weren't searched for, and may lie lower. The check that follows covers only the members that are marked as within it. On 16 measured thresholds of dissociative ionisation (of halomethanes, three hydrides and three carbonyls), ωB97M-V is off by a mean of 0.25 eV (2.1%), which passes the limit of 3% that was set beforehand, as do its trends."], "members": [{"member": "e⁻ + SiH3(OEt) → SiH3⁺ + OEt + 2 e⁻ (X = H)", "note": "OEt keeps 1 imaginary mode, of up to 64i cm⁻¹, which pushing the atoms that way didn't remove.", "ωB97M-V": 12.65, "PBE0-D3(BJ)": 12.61, "r²SCAN-D4": 12.67, "B2GP-PLYP-D3(BJ)": 12.71, "CCSD(T)": 12.83}, {"member": "e⁻ + SiMe3(OEt) → SiMe3⁺ + OEt + 2 e⁻ (X = Me)", "note": "OEt keeps 1 imaginary mode, of up to 64i cm⁻¹, which pushing the atoms that way didn't remove.", "ωB97M-V": 11.1, "PBE0-D3(BJ)": 10.95, "r²SCAN-D4": 10.98, "B2GP-PLYP-D3(BJ)": 11.19, "CCSD(T)": 11.37}, {"member": "e⁻ + SiF3(OEt) → SiF3⁺ + OEt + 2 e⁻ (X = F)", "note": "OEt keeps 1 imaginary mode, of up to 64i cm⁻¹, which pushing the atoms that way didn't remove.", "ωB97M-V": 14.39, "PBE0-D3(BJ)": 14.32, "r²SCAN-D4": 14.29, "B2GP-PLYP-D3(BJ)": 14.49, "CCSD(T)": 14.57}, {"member": "e⁻ + Si(NMe2)3(OEt) → Si(NMe2)3⁺ + OEt + 2 e⁻ (X = NMe2, dimethylamido)", "note": "OEt keeps 1 imaginary mode, of up to 64i cm⁻¹, which pushing the atoms that way didn't remove.", "ωB97M-V": 10.0, "PBE0-D3(BJ)": 9.84, "r²SCAN-D4": 9.79, "B2GP-PLYP-D3(BJ)": 9.98}, {"member": "e⁻ + Si(OH)3(OEt) → Si(OH)3⁺ + OEt + 2 e⁻ (X = OH, hydroxo)", "note": "OEt keeps 1 imaginary mode, of up to 64i cm⁻¹, which pushing the atoms that way didn't remove.", "ωB97M-V": 11.9, "PBE0-D3(BJ)": 11.79, "r²SCAN-D4": 11.78, "B2GP-PLYP-D3(BJ)": 11.97, "CCSD(T)": 12.1}, {"member": "e⁻ + Si(OMe)3(OEt) → Si(OMe)3⁺ + OEt + 2 e⁻ (X = OMe, methoxo)", "note": "OEt keeps 1 imaginary mode, of up to 64i cm⁻¹, which pushing the atoms that way didn't remove.", "ωB97M-V": 11.29, "PBE0-D3(BJ)": 11.17, "r²SCAN-D4": 11.16, "B2GP-PLYP-D3(BJ)": 11.29}], "agreement": {"margin": 0.05, "all methods": {"on_each_member's_sign": {"agree": 6, "disagree": 0}, "on_each_pair's_order": {"agree": 15, "disagree": 0}}, "PBE0-D3(BJ) against ωB97M-V": {"on_each_member's_sign": {"agree": 6, "disagree": 0}, "on_each_pair's_order": {"agree": 15, "disagree": 0}, "mean_difference": -0.108, "mean_absolute_difference_as_percent_of_the_mean_size": 0.9, "mean_absolute_difference_in_changes_between_members_as_percent_of_their_mean_size": 3.1}, "r²SCAN-D4 against ωB97M-V": {"on_each_member's_sign": {"agree": 6, "disagree": 0}, "on_each_pair's_order": {"agree": 15, "disagree": 0}, "mean_difference": -0.11, "mean_absolute_difference_as_percent_of_the_mean_size": 1.0, "mean_absolute_difference_in_changes_between_members_as_percent_of_their_mean_size": 4.6}, "B2GP-PLYP-D3(BJ) against ωB97M-V": {"on_each_member's_sign": {"agree": 6, "disagree": 0}, "on_each_pair's_order": {"agree": 15, "disagree": 0}, "mean_difference": 0.05, "mean_absolute_difference_as_percent_of_the_mean_size": 0.5, "mean_absolute_difference_in_changes_between_members_as_percent_of_their_mean_size": 3.2}, "CCSD(T) against ωB97M-V": {"on_each_member's_sign": {"agree": 4, "disagree": 0}, "on_each_pair's_order": {"agree": 6, "disagree": 0}, "mean_difference": 0.207, "mean_absolute_difference_as_percent_of_the_mean_size": 1.7, "mean_absolute_difference_in_changes_between_members_as_percent_of_their_mean_size": 2.7}}}, {"quantity": "the threshold at 0 K of dissociative attachment, with the electron on what remains, in eV", "methods_and_checks": ["A threshold is the least energy that an electron has to bring for the parts at rest, with no barrier or resonance calculated, and a negative one means that the step gives out energy. Single points in PySCF, in a triple-zeta basis with diffuse functions (quadruple zeta for CCSD(T)), on ωB97X-D3(BJ) structures, with a shared spin–orbit shift and, unless the value is vertical, zero-point energy. A member may never have been made. Each ion has the lowest form that any start reached. Other isomers weren't searched for, and may lie lower. Thresholds of attachment aren't checked against measurements."], "members": [{"member": "e⁻ + SiH3(OEt) → SiH3⁻ + OEt (X = H)", "note": "OEt keeps 1 imaginary mode, of up to 64i cm⁻¹, which pushing the atoms that way didn't remove.", "ωB97M-V": 3.23, "PBE0-D3(BJ)": 3.07, "r²SCAN-D4": 3.06, "B2GP-PLYP-D3(BJ)": 3.45, "CCSD(T)": 3.36}, {"member": "e⁻ + SiMe3(OEt) → SiMe3⁻ + OEt (X = Me)", "note": "OEt keeps 1 imaginary mode, of up to 64i cm⁻¹, which pushing the atoms that way didn't remove.", "ωB97M-V": 4.13, "PBE0-D3(BJ)": 4.0, "r²SCAN-D4": 4.0, "B2GP-PLYP-D3(BJ)": 4.25, "CCSD(T)": 4.2}, {"member": "e⁻ + SiF3(OEt) → SiF3⁻ + OEt (X = F)", "note": "OEt keeps 1 imaginary mode, of up to 64i cm⁻¹, which pushing the atoms that way didn't remove.", "ωB97M-V": 2.84, "PBE0-D3(BJ)": 2.79, "r²SCAN-D4": 2.88, "B2GP-PLYP-D3(BJ)": 3.07, "CCSD(T)": 3.11}, {"member": "e⁻ + Si(NMe2)3(OEt) → Si(NMe2)3⁻ + OEt (X = NMe2, dimethylamido)", "note": "OEt keeps 1 imaginary mode, of up to 64i cm⁻¹, which pushing the atoms that way didn't remove.", "ωB97M-V": 4.1, "PBE0-D3(BJ)": 3.96, "r²SCAN-D4": 3.91, "B2GP-PLYP-D3(BJ)": 4.25}, {"member": "e⁻ + Si(OH)3(OEt) → Si(OH)3⁻ + OEt (X = OH, hydroxo)", "note": "OEt keeps 1 imaginary mode, of up to 64i cm⁻¹, which pushing the atoms that way didn't remove.", "ωB97M-V": 3.87, "PBE0-D3(BJ)": 3.78, "r²SCAN-D4": 3.83, "B2GP-PLYP-D3(BJ)": 4.04, "CCSD(T)": 4.04}, {"member": "e⁻ + Si(OMe)3(OEt) → Si(OMe)3⁻ + OEt (X = OMe, methoxo)", "note": "OEt keeps 1 imaginary mode, of up to 64i cm⁻¹, which pushing the atoms that way didn't remove.", "ωB97M-V": 3.81, "PBE0-D3(BJ)": 3.7, "r²SCAN-D4": 3.72, "B2GP-PLYP-D3(BJ)": 4.01}], "agreement": {"margin": 0.05, "all methods": {"on_each_member's_sign": {"agree": 6, "disagree": 0}, "on_each_pair's_order": {"agree": 13, "disagree": 0, "too_close_to_tell": 2}}, "PBE0-D3(BJ) against ωB97M-V": {"on_each_member's_sign": {"agree": 6, "disagree": 0}, "on_each_pair's_order": {"agree": 14, "disagree": 0, "too_close_to_tell": 1}, "mean_difference": -0.113, "mean_absolute_difference_as_percent_of_the_mean_size": 3.1, "mean_absolute_difference_in_changes_between_members_as_percent_of_their_mean_size": 7.9}, "r²SCAN-D4 against ωB97M-V": {"on_each_member's_sign": {"agree": 6, "disagree": 0}, "on_each_pair's_order": {"agree": 14, "disagree": 0, "too_close_to_tell": 1}, "mean_difference": -0.0967, "mean_absolute_difference_as_percent_of_the_mean_size": 3.0, "mean_absolute_difference_in_changes_between_members_as_percent_of_their_mean_size": 17.3}, "B2GP-PLYP-D3(BJ) against ωB97M-V": {"on_each_member's_sign": {"agree": 6, "disagree": 0}, "on_each_pair's_order": {"agree": 13, "disagree": 0, "too_close_to_tell": 2}, "mean_difference": 0.182, "mean_absolute_difference_as_percent_of_the_mean_size": 5.0, "mean_absolute_difference_in_changes_between_members_as_percent_of_their_mean_size": 8.7}, "CCSD(T) against ωB97M-V": {"on_each_member's_sign": {"agree": 4, "disagree": 0}, "on_each_pair's_order": {"agree": 6, "disagree": 0}, "mean_difference": 0.16, "mean_absolute_difference_as_percent_of_the_mean_size": 4.5, "mean_absolute_difference_in_changes_between_members_as_percent_of_their_mean_size": 14.2}}}]}